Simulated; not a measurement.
{"formula": "CoNi5", "space_group": "C2/m", "property": "electric field gradients and quadrupole couplings", "method": {"name": "r²SCAN", "program": "our DFT code", "known_error": "In our tests on 74 crystals, none a known magnet or with a U, 83 quadrupole couplings lay typically 10% from the measured ones, but small ones can be far off, and in four salts with nearly degenerate d orbitals Fe's Mössbauer splittings were mostly 1.6 to 3 times too large."}, "notes": ["The gradients are for atoms at rest. Vzz is the tensor's principal value of largest size. A coupling is the size of eQVzz/h, for the isotope's tabulated quadrupole moment Q (Stone, IAEA, INDC(NDS)-0833, 2021). A site's number counts its element's sites in the structure's order.", "The gradients are those of the magnetic state, whose order, uneven filling of the orbitals or slight distortion can give a site a gradient or an asymmetry that the structure's symmetry forbids. Where it makes a site's atoms differ, the largest is given. An NQR line leaves out the hyperfine field of that order, which would split it.", "The remaining notes are on the crystal's structure and ground state.", "r²SCAN puts the magnetic metals Cr, Fe and Co too low in energy beside many of their compounds, so one that has been made can seem unstable, most of all where that element is among its competing phases.", "r²SCAN can give a metal moments that are too large, or that the real one lacks, and can choose the wrong order."], "caution": "Some of these results are doubtful; see the notes after them.", "structure": {"cell": {"a": 10.784, "b": 2.454, "c": 4.908, "beta": 103.1}, "sites": [["Co", "2a", 0, 0, 0], ["Ni", "2c", 0, 0, 0.5], ["Ni", "4i", 0.3332, 0, 0.1663], ["Ni", "4i", 0.3346, 0, 0.6666]], "relaxed_in": "r²SCAN", "starting_structure": "a calculated one from the Alexandria database"}, "values": {"sites": {"Co": {"Vzz_1e21_V_per_m2": -1.94, "asymmetry": 0.59, "Vzz_axis": "at 47° to its shortest bond (to Ni)", "isotope": "59Co", "quadrupole_coupling_size_MHz": 19.7, "highest_NQR_line_MHz": 4.07}, "Ni1": {"Vzz_1e21_V_per_m2": -1.22, "asymmetry": 0.98, "isotope": "61Ni", "quadrupole_coupling_size_MHz": 4.79, "highest_NQR_line_MHz": 2.75}, "Ni2": {"Vzz_1e21_V_per_m2": -0.39, "asymmetry": 0.84, "isotope": "61Ni", "quadrupole_coupling_size_MHz": 1.53, "highest_NQR_line_MHz": 0.852}, "Ni3": {"Vzz_1e21_V_per_m2": -0.75, "asymmetry": 0.87, "isotope": "61Ni", "quadrupole_coupling_size_MHz": 2.94, "highest_NQR_line_MHz": 1.65}}}, "ground_state": {"method": "r²SCAN", "program": "our DFT code", "energy_above_hull_meV_per_atom": 9, "magnetic_order": "ferromagnetic"}, "notes_on_the_results": {"notes": ["By Löwdin's projections, Co's d orbitals hold 7.73 electrons, and dxy + dx²−y² − (dxz + dyz)/2 − dz² is −0.06, with z along the axis of Vzz. These counts move charge from anions to cations, so they compare only between sites with like neighbours, and to about 0.03 electron. A positive imbalance makes Vzz more positive, but uneven p orbitals, which aren't counted, often outweigh it.", "The gradient at Ni1, Ni2 and Ni3 is less sure than the known error says. In our repeats of gradients over 0.3 × 10²¹ V/m² that passed our other checks, our DFT code's and VASP's sizes differed by over a quarter at 17 of 48 sites of Ni and 12 of 44 of Ir, against 4% of all others.", "At Ni1, Ni2 and Ni3, a coarser mesh of k-points may change the gradient by up to a quarter, or by 0.04 × 10²¹ V/m² where it is small.", "Where the asymmetry is near 1, Vzz's sign and axis say little."]}, "run_times": {"this_property": ["Our DFT code, r²SCAN single point with electric field gradients, 2 runs (6 atoms, spin-polarised): 2.0 min (3,300 k-points) and 3.1 min (7,644 k-points) on 16 vCPUs (AMD EPYC).", "Our DFT code, r²SCAN single point (6 atoms, 1,440 k-points, spin-polarised): 49 s on 16 vCPUs (AMD EPYC).", "Together these used 96 vCPU-minutes."]}}